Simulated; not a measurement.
{"formula": "La3Gd5O12", "space_group": "I2_12_12_1", "property": "surface energy and band edges", "of": {"face": "(1 0 1)", "terminations": ["GdO, with O at 0.10 Å and Gd2O2 at 0.22 Å beneath it as cut", "O, with GdO at 0.13 Å, La2O2 at 0.32 Å, GdO at 0.52 Å, O at 0.66 Å and LaO2 at 2.13 Å beneath it as cut"]}, "method": {"name": "r²SCAN on a slab, with HSE06 for the band edges that are marked so", "program": "dft", "known_error": "Magnets with a gap are untested, and on ten faces of other crystals ionisation energies were on average 0.8 eV too low in r²SCAN and 0.4 eV off in HSE06, and up to 1.7 and 1.1 too low."}, "notes": ["The slab was started in the crystal's magnetic order, and no other was tried at the face.", "The band edges are the crystal's own, and leave out the face's states in the gap, which either side may hold.", "The moments are sizes, for each element's outermost atoms, however deep those lie. Each is within a sphere whose radius is about 0.4 of its atom's shortest bond, so a change in that bond at the face changes the value by that alone.", "The cut breaks 10.5 Gd–O (2.27 to 2.43 Å) and 3.5 La–O (2.41 to 2.43 Å) bonds per nm², for the two new faces together.", "The slab's two sides differ, so its energy and stress are their means, and any pair of numbers is in the order of the terminations.", "The slab's atoms weren't shaken in DFT, so any distortion that orders the orbitals at the face may have been missed. In our tests with a U on six faces whose ions have a choice of orbitals, shaking lowered two surface energies, by 12 and 23%.", "The slab is bare and stoichiometric. A learned potential (PET-OMat, with Tb for Gd) chose its cut and starting positions, from which r²SCAN relaxed it, with its middle held. A reconstruction may have been missed.", "The remaining notes are on the crystal's structure and ground state.", "The gap in r²SCAN is typically 20 to 30% too narrow, by our tests.", "r²SCAN can choose the wrong magnetic order, or give one to a crystal that really has none."], "caution": "Some of these results are doubtful; see the notes after them.", "values": {"mean_surface_energy_J_per_m2": 1.11, "ionisation_energy_eV": [4.81, 4.62], "electron_affinity_eV": [0.78, 0.59], "ionisation_energy_hse06_eV": [5.51, 5.32], "electron_affinity_hse06_eV": [0.35, 0.17], "filled_surface_states_above_valence_top_eV": 0.29, "empty_surface_states_below_conduction_bottom_eV": 0.55, "mean_tensile_surface_stress_averaged_over_directions_N_per_m": 0.2, "outer_atoms_move_out_from_slab_middle_A": [{"Gd": -0.2, "O": -0.08}, {"O": -0.14}], "moment_within_spheres_of_topmost_atoms_μB": [{"Gd": 6.76}, {"Gd": 6.77}], "their_moment_within_spheres_in_the_crystal_μB": [{"Gd": 6.85}, {"Gd": 6.86}]}, "structure": {"cell": {"a": 11.013, "b": 11.004, "c": 11.021}, "sites": [["La", "4a", 0.0259, 0, 0.25], ["La", "8d", 0.2456, 0.248, 0.747], ["Gd", "4a", 0.5291, 0, 0.25], ["Gd", "4b", 0.25, 0.0315, 0], ["Gd", "4b", 0.25, 0.5278, 0], ["Gd", "4c", 0, 0.25, 0.4737], ["Gd", "4c", 0, 0.25, 0.9696], ["O", "8d", 0.1031, 0.355, 0.6204], ["O", "8d", 0.1104, 0.1524, 0.1169], ["O", "8d", 0.1187, 0.1044, 0.8536], ["O", "8d", 0.1246, 0.3897, 0.3583], ["O", "8d", 0.1464, 0.1199, 0.3989], ["O", "8d", 0.1462, 0.3803, 0.8935]], "relaxed_in": "r²SCAN", "starting_structure": "a guess, made by putting other elements into another crystal's structure, and relaxing or resizing it with learned potentials", "slab": {"atoms": 120, "thickness_A": 23.4, "surface_cell": {"a": 9.54, "b": 9.54, "gamma": 70.5}}}, "ground_state": {"method": "r²SCAN", "program": "dft", "energy_above_hull_meV_per_atom": 14, "magnetic_order": "ferrimagnetic", "kind_of_order_is_decided_in_this_method": false}, "notes_on_the_results": {"notes": ["The lowest of the face's empty states lies only 1.14 eV under the lower of the two vacuum levels. If it's on that side, it may reach well outside the face.", "Another cut of this face gives 1.05 J/m², as the mean of its two sides.", "The remaining notes are on the crystal's structure and ground state.", "The magnetic order is undecided, since the lowest states are too close to rank with confidence.", "The gap depends on the order: in r²SCAN and on the same k-points, another state, with opposed spins and no net moment, has a gap that is 0.05 eV wider."]}, "run_times": {"this_property": ["The learned potential PET-OMat, first guess at the structure, which DFT may not use (40 atoms): 11 s on 4 vCPUs (AMD EPYC).", "The learned potential PET-OMat, screening and relaxations of candidate slabs, 4 runs: from 1.7 min (at most 96 atoms, 1 face) to 8.5 min (at most 200 atoms, 7 faces) on 16 vCPUs (AMD EPYC), summing to 16 min.", "r²SCAN single point, 22 runs (spin-polarised): from 32 s (40 atoms, 32 k-points) to 13 min (240 atoms, 4 k-points, cell with vacuum) on 16 vCPUs (AMD EPYC), summing to 88 min.", "r²SCAN single point (240 atoms, 4 k-points, spin-polarised, cell with vacuum): 16 min on 32 vCPUs (Intel Xeon).", "r²SCAN relaxation in a fixed cell, 2 runs (4 k-points, spin-polarised, cell with vacuum): 6.3 min (160 atoms, 5 steps) and 19 min (240 atoms, 8 steps) on 32 vCPUs.", "r²SCAN relaxation in a fixed cell, 8 runs (4 k-points, spin-polarised, cell with vacuum): from 1.8 min (80 atoms, 5 steps) to 5.2 min (120 atoms, 6 steps) on 16 vCPUs (AMD EPYC), summing to 26 min.", "r²SCAN single point with band energies (240 atoms, 4 k-points, bands at 14 k-points, spin-polarised, cell with vacuum): 19 min on 32 vCPUs (AMD EPYC).", "r²SCAN single point with band energies (40 atoms, 2×2×2 k-mesh, bands at 1 k-point, spin-polarised): 48 s on 4 vCPUs (AMD EPYC).", "r²SCAN single point with band energies, 5 runs (spin-polarised): from 25 s (40 atoms, 16 k-points, bands at 1 k-point) to 11 min (120 atoms, 9 k-points, bands at 14 k-points, cell with vacuum) on 16 vCPUs (AMD EPYC), summing to 44 min.", "HSE06 single point with band energies (40 atoms, 2×2×2 k-mesh, bands at 2 k-points, spin-polarised): 61 s on 32 vCPUs (AMD EPYC).", "HSE06 single point, 5 runs (spin-polarised, cell with vacuum): from 6.6 min (80 atoms, 4 k-points) to 8.2 min (160 atoms, 1 k-point) on 16 vCPUs (AMD EPYC), summing to 38 min.", "Together these used 89 vCPU-hours.", "These runs were for 5 cuts of its faces together."]}}